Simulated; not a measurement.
{"formula": "NH4LiBeF4", "space_group": "Pna2_1", "property": "Seebeck coefficient against doping and temperature", "of": {"carriers": "holes"}, "method": {"name": "Boltzmann equation at a constant relaxation time, on HSE06's bands with spin–orbit coupling, as our own script fitted them to its levels and r²SCAN's", "program": "The DFT code and BoltzTraP2 26.3.1", "known_error": "In our only tests with gaps over 1 eV in r²SCAN, on three oxides and TiCoSb, whose gaps reach 2.2 eV, it fell short of all 14 measured coefficients, typically by a third. Our checks add no k-points between the lines that a note describes, so a value can occasionally be off by several times what they show, above all where many bands cross near an edge, as in a supercell."}, "notes": ["Each mass is that of one parabolic band with as many holes and the same conductivity or Seebeck coefficient.", "The values without an axis are for grains of all orientations side by side.", "While one sign of carrier conducts, the coefficient depends on how the relaxation time changes with energy, and not on its length. The second set of values has scattering in proportion to the density of states, which in doped crystals missed measurements by more, nearly always falling short, and sometimes had the wrong sign.", "Doping only moves the Fermi level in the static crystal's bands, which is crude at 10²¹ per cm³. Phonon drag and polarons are left out, and whether the crystal can be so doped or so heated isn't calculated.", "The remaining notes are on the crystal's structure and ground state.", "The gap in r²SCAN is typically 20 to 30% too narrow, by our tests."], "caution": "Some of these results are doubtful; see the notes after them.", "values": {"net_doping_per_cm3": [1e+18, 1e+19, 1e+20, 1e+21], "seebeck_coefficient_microvolt_per_K": {"300 K": [798, 599, 401, 205], "600 K": [846, 648, 449, 250], "900 K": [868, 670, 471, 271]}, "seebeck_coefficient_with_scattering_by_density_of_states_microvolt_per_K": {"300 K": [760, 561, 364, 176], "600 K": [836, 638, 440, 243], "900 K": [863, 664, 466, 267]}, "seebeck_coefficient_by_axis_microvolt_per_K": {"a": {"300 K": [808, 610, 412, 215], "600 K": [850, 652, 453, 254], "900 K": [867, 668, 470, 269]}, "b": {"300 K": [731, 532, 334, 133], "600 K": [802, 603, 405, 207], "900 K": [858, 659, 461, 266]}, "c": {"300 K": [781, 583, 384, 185], "600 K": [838, 640, 442, 243], "900 K": [893, 695, 496, 300]}}, "conductivity_over_relaxation_time_1e18_per_ohm_m_s": {"300 K": [0.0015, 0.015, 0.15, 1.3], "600 K": [0.00092, 0.0092, 0.091, 0.87], "900 K": [0.00065, 0.0065, 0.065, 0.62]}, "conductivity_over_relaxation_time_by_axis_1e18_per_ohm_m_s": {"a": {"300 K": [0.0036, 0.036, 0.36, 3.4], "600 K": [0.0024, 0.024, 0.24, 2.3], "900 K": [0.0017, 0.017, 0.17, 1.6]}, "b": {"300 K": [0.00047, 0.0047, 0.046, 0.35], "600 K": [0.00018, 0.0018, 0.018, 0.16], "900 K": [0.00011, 0.0011, 0.011, 0.1]}, "c": {"300 K": [0.00038, 0.0038, 0.038, 0.34], "600 K": [0.00021, 0.0021, 0.021, 0.19], "900 K": [0.00015, 0.0015, 0.015, 0.15]}}, "fermi_level_below_the_valence_band_top_eV": {"300 K": [-0.19, -0.13, -0.07, -0.01], "600 K": [-0.43, -0.31, -0.19, -0.07], "900 K": [-0.68, -0.51, -0.33, -0.14]}, "conductivity_mass_in_electron_masses": {"300 K": [19, 19, 19, 21], "600 K": [31, 31, 31, 32], "900 K": [43, 43, 43, 45]}, "seebeck_mass_in_electron_masses": {"300 K": [11, 11, 11, 10], "600 K": [7.7, 7.7, 7.6, 7.3], "900 K": [6.1, 6.1, 6.0, 5.8]}, "highest_power_factor_over_relaxation_time_1e10_W_per_m_K2_s": {"300 K": 5.7, "600 K": 5.4, "900 K": 4.6}, "doping_at_that_power_factor_per_cm3": {"300 K": 1e+21, "600 K": 1e+21, "900 K": 1e+21}, "seebeck_coefficient_at_that_power_factor_microvolt_per_K": {"300 K": 205, "600 K": 250, "900 K": 271}, "gap_of_these_bands_eV": 9.1}, "structure": {"cell": {"a": 8.693, "b": 8.954, "c": 5.108}, "sites": [["Li", "4a", 0.1906, 0.0856, 0], ["Be", "4a", 0.201, 0.9148, 0.5002], ["N", "4a", 0.0029, 0.7338, 0.0108], ["H", "4a", 0.002, 0.2321, 0.3202], ["H", "4a", 0.0103, 0.8254, 0.1298], ["H", "4a", 0.0953, 0.3245, 0.559], ["H", "4a", 0.0988, 0.6681, 0.0414], ["F", "4a", 0.0218, 0.909, 0.4978], ["F", "4a", 0.2395, 0.2698, 0.1224], ["F", "4a", 0.2421, 0.4322, 0.7123], ["F", "4a", 0.2454, 0.5529, 0.1609]], "relaxed_in": "r²SCAN", "starting_structure": "a calculated one from the Materials Cloud three-dimensional crystals database, as copied in the data set Massive Atomic Diversity"}, "ground_state": {"method": "r²SCAN", "program": "dft", "energy_above_hull_meV_per_atom": 0, "magnetic_order": "none"}, "notes_on_the_results": {"notes": ["The holes are so heavy that they may hop rather than move in bands, which the calculation assumes.", "The bands are r²SCAN's, corrected by a fit to HSE06's own levels at 36 k-points. Near the edges the fit misses a point that is left out of it by about 1 meV, on average.", "The bands have a gap of 9.10 eV, against a gap of 7.65 eV in r²SCAN with spin–orbit coupling.", "Within 0.3 eV of their top, the valence bands have maxima at Γ (one valley), at the zone-boundary point k = (0, 0.5, 0) (one valley, 0.03 eV lower), at the zone-boundary point k = (0.5, 0.5, 0) (one valley, in one spin–orbit branch, 0.10 eV lower), at the zone-boundary point k = (0.5, 0, 0) (one valley, 0.12 eV lower) and further off at other points. Here k is in the reciprocal axes of the conventional cell. Valleys with a barrier of under 15 meV between them count as one. Where the coupling parts the spins, a valley that is named for a point may lie beside it. Where two bands cross, the interpolation can make the crossing look like a valley.", "The sums count the calculated bands' states within 1.2 eV of the band edges, with BoltzTraP2's limit on the Fermi function's argument (fd._FD_XMAX) set to 60. For the second set, our script finds the mean squared velocity at each energy in bins of 0.005 meV, on up to eight randomly shifted k-meshes.", "BoltzTraP2 interpolated the bands from 220 k-points that symmetry leaves distinct, and misses further points near the edges by about 1 meV. The crystal's lattice planes lie up to 9.0 Å apart, so each k-point near a band edge was put on a line of 12 across the zone, at right angles to those planes. As a check, the sums were repeated with lines of half as many, and with a Fourier series that is smoother from one line to the next, each time with other random shifts. That changes the given tables of Seebeck coefficients and conductivities by 4% or less, with a coefficient's size taken as at least 86 μV/K and at most 500.", "The highest power factor is sought among the dopings of 10¹⁷ to 10²¹ per cm³ that give the coefficient the carriers' own sign, and leave the Fermi level within 0.5 eV of the gap. At 300, 600 and 900 K it is still rising at one of those limits."]}, "run_times": {"this_property": ["r²SCAN+SOC single point with band energies, 4 runs (44 atoms, 24 k-points): from 24 s (bands at 6 k-points) to 2.0 min (bands at 53 k-points) on 16 vCPUs, summing to 3.8 min.", "Gaussian-process model of a hybrid's correction to the bands, 3 runs: 1 to 2 s each on 4 vCPUs (AMD EPYC), summing to 4 s.", "HSE06+SOC single point with band energies, 2 runs (44 atoms, 8 k-points, light settings): 4.7 min (bands at 12 k-points) and 5.6 min (bands at 18 k-points) on 32 vCPUs (Intel Xeon).", "r²SCAN+SOC single point with band energies, 2 runs (44 atoms, 24 k-points, bands at 78 k-points): 3.4 to 4.6 min each on 16 vCPUs (Intel Xeon).", "BoltzTraP2, band interpolation and Boltzmann transport, 3 runs (44 atoms, 60 bands): from 87 s to 1.7 min (both of those: 220 irreducible k-points) on 4 vCPUs (AMD EPYC), summing to 4.8 min.", "BoltzTraP2, band interpolation and search for valleys (44 atoms, 60 bands, 70 irreducible k-points): 5 s on 4 vCPUs (AMD EPYC).", "Together these used 8.9 vCPU-hours."]}}